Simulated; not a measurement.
{"fragment": "NiI", "formula": "NiI", "face": "NiSi(111)", "about": "Part of a network of reactions for the thermal atomic layer deposition of NiSi on itself. The slab was cut from the crystal at rev-vdW-DF2's lattice (a = 5.156, b = 3.364, c = 5.600 Å), and is 8.2 Å thick, with its lowest 57% of atoms held and Ni and Si outermost. In rev-vdW-DF2 it had the lowest surface energy, by only 1 to 3%, of 39 endings of 9 low-index faces that aren't polar, each in its smallest cell, at chemical potentials midway between those of the film's equilibria with its two neighbouring solids. In rev-vdW-DF2's tests of this slab with Cl, CO and an adatom, a finer k-mesh than the energies' moved an energy of adsorption by up to 0.01 eV (0.8%), a wider cell (where the site was the same) by 0.009 eV (0.7%), and more held layers by 0.03 eV (2.3%), where the percentages are of those energies' mean size.", "method": "Plane-wave PAW DFT. rev-vdW-DF2 made the structures and vibrations, from starts that learned potentials proposed, and r²SCAN+rVV10, optB88-vdW and RPBE are single points on those structures. optB88-vdW is close kin to rev-vdW-DF2, so their agreement shows little, and RPBE has no dispersion, so it binds large fragments too weakly. A star marks what is adsorbed. Each fragment is alone in its cell on a clean face, where a film that grows is crowded and rough. Energies are electronic, with no zero-point energy unless they say so. The slab is Ni42Si48, with its lowest 51 atoms held, in a cell of 1.16 nm² by 25 Å, with a dipole correction. Its k-mesh is 2×2 shifted for structures and 3×3 shifted for energies, which are extrapolated from a Gaussian smearing of 0.2 eV. Each energy had a search for lower electronic states. rev-vdW-DF2's also tested for a magnet, and the other methods have spin only where it found one. Free molecules and solids were relaxed in rev-vdW-DF2 too, in cells and meshes of their own, and each method has one cutoff for them and the slab. Atoms count as bonded within 1.22 times the sum of their covalent radii plus 0.1 Å, and hollows of different stacking aren't told apart. Wavenumbers are with the slab held still, so by the reduced mass the stretch of a bond to one of its atoms is too low, by up to about half where that atom is much the lighter.", "search": "The learned potential PET-MAD relaxed 40 starts, which were made by docking it at random sites. It then tried 16 changes to the lowest. Another learned potential relaxed 48 more starts. DFT relaxed 3 of the proposed structures.", "known_errors": ["Against 9 binding energies of H, O and small molecules on Ru, Rh and Ir, derived from measurements, the mean absolute error was 0.33 eV (29% of the mean size) in rev-vdW-DF2, 0.49 (43%) in r²SCAN+rVV10, 0.33 (29%) in optB88-vdW and 0.29 (25%) in RPBE. In rev-vdW-DF2, all of them were too strong. RPBE's error is mostly that of NH₃ and two alkanes, which it binds too weakly or not at all. In rev-vdW-DF2, 7 differences between them of over 0.2 eV (0.61 on average) were 25% off, and 100% had the right sign. So rev-vdW-DF2 missed our pass mark (0.2 eV and 25%, with differences under 50% off and 85% right in sign). Trends between faces are barely tested. No measured case had a halogen, a precursor or a large ligand, or was on Mo or a compound.", "In all 26 whole reactions that were checked against tabulated enthalpies (of metal halides, carbonyls and RuO₄), all four methods put the way from the gaseous precursor to the film too far uphill, by a mean 1.6 to 1.9 eV a molecule (47% to 57% of the mean size). Their spread doesn't show this error, and how it's shared among the steps is unknown.", "A random 75 early fragments were searched again, about three times as hard and from another seed. In rev-vdW-DF2 that found a state over 0.1 eV lower (3% of a mean formation energy) in 6 of them, by at most 0.8 eV. The larger ones among them had had about 50 to 65 starts on PET-MAD, where later ones have 112."], "formation_energy_eV": {"reaction": "Ni(solid) + HI(g) → NiI* + 0.5 H2(g)", "rev-vdW-DF2": -2.28, "r²SCAN+rVV10": -2.45, "optB88-vdW": -2.28, "RPBE": -1.95, "range": "0.50 eV, 22% of their mean size (0.17 eV without RPBE)", "signs": "agree"}, "in_rev-vdW-DF2": {"bonded": "Ni to 2 Ni and 3 Si; I to 1 Si", "bonds_to_the_slab_Å": {"Ni1–Si(s)": [2.22, 2.26, 2.31], "Ni1–Ni(s)": [2.51, 2.68], "I2–Si(s)": [2.67]}, "own_bonds_Å": {"Ni1–I2": 2.55}, "bader_charge_e": -0.56, "bader_charges_e": {"Ni1": -0.26, "I2": -0.3}, "work_function_eV": {"clean": 4.92, "with_it": 4.94}, "d_band_centre_of_the_bonded_atoms_when_clean_eV": -2.1, "largest_move_of_a_slab_atom_Å": 0.15, "poses_and_their_eV_above_it_on_the_structures_mesh": [["Ni to 2 Ni and 3 Si; I to 1 Si", 0.0], ["Ni to 3 Ni and 3 Si; I to 1 Ni", 0.08]], "structure_Å": "Ni1 0.00 0.00 0.51; I2 1.36 -0.65 2.57; Ni(s) 1.25 0.96 -1.45; Si(s) -0.79 1.81 -0.60; Si(s) -1.16 -1.75 -0.20; Ni(s) -2.57 0.18 -0.24; Si(s) 2.13 -0.73 0.01"}, "run_times": ["a search for a fragment's poses with the learned potential PET-MAD (92 atoms): 133 s on 16 vCPUs (AMD EPYC).", "relaxations with a learned potential, and not DFT (92 atoms): 6 s on one shared H100.", "rev-vdW-DF2 relaxation of a slab, 4 runs (90 to 92 atoms): 40 to 150 s each on 16 vCPUs (AMD EPYC).", "rev-vdW-DF2 single point on a slab, with a search for lower electronic states, 4 runs (90 to 92 atoms): 27 to 255 s each on 16 vCPUs (AMD EPYC).", "r²SCAN+rVV10 single point on a slab, with a search for lower electronic states, 2 runs (90 to 92 atoms): 126 to 136 s each on 16 vCPUs (AMD EPYC).", "optB88-vdW single point on a slab, with a search for lower electronic states, 2 runs (90 to 92 atoms): 44 to 71 s each on 16 vCPUs (AMD EPYC).", "RPBE single point on a slab, with a search for lower electronic states, 2 runs (90 to 92 atoms): 29 to 33 s each on 16 vCPUs (AMD EPYC).", "rev-vdW-DF2 force constants of an adsorbate by finite differences in the DFT code (92 atoms): 140 s on 16 vCPUs (AMD EPYC)."]}